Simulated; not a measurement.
{"formula": "NpB2", "space_group": "P6/mmm", "property": "plasma frequency and Fermi velocity", "method": {"name": "r²SCAN", "program": "The DFT code and BoltzTraP2 26.3.1", "known_error": "In our tests on 28 metals, its plasma frequencies missed the measured ones by 13% in the median and were mostly too high, most of all in the magnets Fe and FeSn, at 1.7 and 2.6 times the measured."}, "notes": ["BoltzTraP2 interpolated the bands from 432 irreducible k-points. The sums over the Fermi surface are at 300 K, without spin–orbit coupling. The plasma frequency is Drude's, unscreened. All electrons are taken to have one mean free path λ, which isn't calculated. Correlations that make electrons heavier are left out.", "In reality an actinide's 5f bands are much changed by spin–orbit coupling and by correlation, which are left out, so these figures are only a rough guide wherever those bands reach the Fermi level.", "These are the figures of the magnetic order that is given, and can change much with that order.", "The remaining notes are on the crystal's structure and ground state.", "A partly filled 5f shell has several states in r²SCAN, and a calculation can end in one that is up to 0.1 eV per atom above the lowest, with another gap and another ranking of the magnetic orders. In our tests, r²SCAN's volumes for metals with moments on uranium, plutonium or americium ran from 6% too small to 15% too large.", "The ground state's moments on neptunium are the spins alone, without the orbital moments that spin–orbit coupling brings. The real moments on neptunium, and their order, may be quite different, and in many such metals they vanish.", "DFT can miss strong correlation in the 5f bands of neptunium, so the real states at the Fermi level may be quite different.", "r²SCAN can give a metal moments that are too large, or that the real one lacks, and can choose the wrong order."], "values": {"plasma_frequency_eV": 4.16, "rms_fermi_velocity_1e5_m_per_s": 3.62, "resistivity_times_mean_free_path_1e-16_ohm_m2": 11.5, "lowest_plasma_frequency_eV": 3.99, "highest_plasma_frequency_eV": 4.5, "resistivity_times_mean_free_path_along_best_axis_1e-16_ohm_m2": 10.3, "resistivity_times_mean_free_path_along_worst_axis_1e-16_ohm_m2": 12.2, "spin_polarisation_of_current_percent": -14}, "structure": {"cell": {"a": 3.155, "c": 4.028}, "sites": [["Np", "1a", 0, 0, 0], ["B", "2d", "1/3", "2/3", 0.5]], "relaxed_in": "r²SCAN", "starting_structure": "a measured one from the Crystallography Open Database"}, "ground_state": {"method": "r²SCAN", "program": "dft", "energy_above_hull_meV_per_atom": 0, "magnetic_order": "ferromagnetic"}, "notes_on_the_results": {"notes": ["The plasma frequency is 3.99 eV in the ab plane and 4.50 along c, with a root mean square of 4.16.", "The resistivity times λ is 12.2 × 10⁻¹⁶ Ω m² in the ab plane and 10.3 along c, with a harmonic mean of 11.5.", "The mean plasma frequency is 2.73 eV for the majority spin and 3.14 eV for the minority spin, which add in squares. In these sums the two spins have 0.38 and 0.21 states per eV and atom, with root-mean-square velocities of 2.95 and 4.59 × 10⁵ m/s. With one relaxation time, the current's spin polarisation is 14%, in favour of the minority spin."]}, "run_times": {"this_property": ["r²SCAN single point with band energies, 3 runs (3 atoms, 7,344 k-points, spin-polarised): from 34 s (bands at 432 k-points) to 42 s (bands at 320 k-points) on 4 vCPUs (AMD EPYC), summing to 1.9 min.", "BoltzTraP2, band interpolation and Boltzmann transport, 2 runs (3 atoms, 9 bands): 14 s (189 irreducible k-points) and 18 s (432 irreducible k-points) on 4 vCPUs (Intel Xeon).", "Together these used 9.7 vCPU-minutes."]}}